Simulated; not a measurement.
{"formula": "MnCuSb2", "space_group": "P-3m1", "property": "altermagnetism and spin splitting", "method": {"name": "r²SCAN", "program": "dft", "known_error": "Its classing of a given order agreed with a second analysis for all 137 antiferromagnets in our tests, so it is as sure as the calculated order and structure."}, "notes": ["The values leave out spin–orbit coupling.", "The remaining notes are on the crystal's structure and ground state.", "r²SCAN can give a metal moments that are too large, or that the real one lacks, and can choose the wrong order."], "structure": {"cell": {"a": 4.136, "c": 5.46}, "sites": [["Mn", "1a", 0, 0, 0], ["Cu", "1b", 0, 0, 0.5], ["Sb", "2d", "1/3", "2/3", 0.248]], "relaxed_in": "r²SCAN", "starting_structure": "a calculated one, made by putting other elements into a structure from the Materials Project or the Crystallography Open Database and relaxing it with the learned potential PET-OMat"}, "values": {"is_altermagnet": false, "largest_spin_moment_within_a_sphere_μB": 3.67}, "ground_state": {"method": "r²SCAN", "program": "dft", "energy_above_hull_meV_per_atom": 45, "magnetic_order": "antiferromagnetic"}, "notes_on_the_results": {"notes": ["In the calculated order, spins are parallel out to 4.14 Å, and opposed in all of the Mn–Mn pairs at 5.46 Å and in all at 6.85 Å. The real crystal's pattern can be another.", "It isn't an altermagnet, since a translation takes one spin's atoms to the other's, which makes the two spins' bands the same at every k-point. None of the orders that were searched is one."]}}